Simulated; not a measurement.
{"material": "P-3m1 PtSe₂(0001) on P6₃/mmc NiSb(10-10)", "family": "joints between two conductors", "design": {"substrate": "NiSb", "film": "PtSe2", "fit": 1}, "method": "One abrupt interface between two stoichiometric slabs in vacuum, at 0 K, with the film strained to the substrate. Indices are on the axes of each space group's standard setting. Each crystal was relaxed beforehand in r²SCAN+rVV10 in VASP. The learned potential PET-MAD ranked its faces and endings, and with D3 chose the arrangement, and but for magnetic metals and some other magnets set the film's thinning and inner displacements and each slab's far face, which DFT holds as they are. r²SCAN+rVV10 in our DFT code (PAW, 480 eV, dipole correction) relaxed up to 6 Å on each side of the interface, and the same atoms of each slab alone, for up to three pairs of endings. The values are those of the pair with the highest work of separation less the cost of its two cuts, which is the potential's less what the bare slabs gain in DFT.", "check_against_measurements": {"summary": "The works were compared with published values for 30 pairs. The 6 pairs of solid elements, whose values rest on estimated surface energies, were 0.27 J/m² off (root mean square), but the 24 of a metal on a carbide, nitride or boride, mostly measured as liquid drops and then raised by 28% (the median by which the solid metals' calculated surface energies exceed their liquids' measured surface tensions), were 1.3 J/m² too high on average, and their differences hardly beat predicting none (1.15 against 1.26 J/m²). The work functions of 41 faces, nearly all of elements, were 0.31 eV off, and 0.11 eV too low on average. Works between other compounds, and the distance, are unchecked. About a fifth of the library was added after this comparison: most of its magnets, ordered alloys and semimetals, every crystal of over 24 atoms, and those with Pr, Nd or a noble gas.", "properties": {"work of separation": {"bar": "missed, with an error in a change of 1.18 J/m², against a bar of 0.45 and 1.44 for predicting no change", "least_change_taken_as_resolved": "1.45 J/m²"}, "contact potential": {"bar": "missed, with an error in a change of 0.41 eV, against a bar of 0.30 and 0.82 for predicting no change", "least_change_taken_as_resolved": "0.45 eV"}}}, "warnings": ["Nothing tests how far the two crystals would react in time, or whether this interface could be grown. Other faces, endings or oxygen contents can give very different values."], "caution": "Some of these results are doubtful; see the notes after them.", "substrate": {"formula": "NiSb", "space_group": "P6_3/mmc", "lattice_lengths_A": [3.915, 3.915, 5.102], "face": "(10-10)", "cells_in_the_ending": 1, "outer_planes_before_relaxing": "Sb, Ni₂ at 1.1 Å, Sb at 2.3 Å", "on_the_relaxed_bare_face": "each element's outermost atom lies at a depth of 0.0 Å for Sb and 1.2 Å for Ni", "bare_work_function_eV": 4.75}, "film": {"formula": "PtSe2", "space_group": "P-3m1", "lattice_lengths_A": [3.73, 3.73, 5.346], "face": "(0001)", "cells_in_the_ending": 1, "outer_planes_before_relaxing": "Se, Pt at 1.3 Å, Se at 2.6 Å", "on_the_relaxed_bare_face": "each element's outermost atom lies at a depth of 0.0 Å for Se and 1.4 Å for Pt", "note": "The lattice lengths are the unstrained crystal's, and the bare levels the strained film's.", "bare_work_function_eV": 4.95}, "fit": "7 cells of PtSe₂(0001) on 4 of NiSb(10-10), with [1-100] along [1-21-3], in 79.9 Å² and 127 atoms; the film is strained by −0.4% and −4.9% in the plane and +4.5% along its normal", "values": {"work_of_separation_J_per_m2": 0.36, "shortest_distance_across_A": 2.92, "contact_potential_eV": 0.2}, "standard_errors": {"contact_potential_eV": 0.24}, "definitions": {"work_of_separation_J_per_m2": "The energy to part the interface into two relaxed slabs, with the film still strained.", "shortest_distance_across_A": "The shortest distance between an atom of the substrate and one of the film.", "contact_potential_eV": "The film's work function less the substrate's, on the bare faces that join.", "standard_errors": "Rough allowances for tied endings, a field in a slab, charge in r²SCAN's bands or a semimetal's gap on the k-mesh. They aren't statistical, and leave out the method's own error."}, "search": ["the learned potential PET-MAD, with D3's dispersion, relaxed 32 placings, and has a work of separation of 0.55 J/m² for this one", "NiSb ends, before relaxing and in one cell of its face, in Sb, Ni₂ at 1.1 Å, Sb at 2.3 Å", "PtSe₂ ends, before relaxing and in one cell of its face, in Se, Pt at 1.3 Å, Se at 2.6 Å"], "other_endings": [], "bonding": "shortest distance across 2.92 Å (Se–Sb, the film's atom first); contacts within 1.17 times their covalent radii and 0.7 Å of both atoms' shortest: Se–Sb 1.3 per nm² at 2.92 Å", "structure": {"cell_A": [[3.915, 5.102, 0.0], [-11.744, 5.102, 0.0], [0.0, 0.0, 43.2]], "symbols": "Sb Ni Ni Sb Sb Ni Ni Sb Sb Ni Ni Sb Sb Ni Ni Sb Sb Ni Ni Sb Sb Ni Ni Sb Sb Ni Ni Sb Sb Ni Ni Sb Sb Ni Ni Sb Sb Ni Ni Sb Sb Ni Ni Sb Sb Ni Ni Sb Sb Ni Ni Sb Sb Ni Ni Sb Sb Ni Ni Sb Sb Ni Ni Sb Se Pt Se Se Pt Se Se Pt Se Se Pt Se Se Pt Se Se Pt Se Se Pt Se Se Pt Se Se Pt Se Se Pt Se Se Pt Se Se Pt Se Se Pt Se Se Pt Se Se Pt Se Se Pt Se Se Pt Se Se Pt Se Se Pt Se Se Pt Se Se Pt Se", "substrate_atoms": 64, "positions_from_the_learned_potential_A": [[-7.83, 6.38, 7.29], [-5.87, 5.13, 8.45], [-5.87, 7.62, 8.45], [-7.83, 3.83, 9.38], [-5.87, 6.38, 10.65], [-3.92, 5.09, 11.72], [-3.91, 7.66, 11.73], [-5.87, 8.93, 12.85], [-7.83, 6.38, 13.98], [-5.87, 5.11, 15.1], [-5.87, 7.64, 15.1], [-7.83, 3.82, 16.16], [-5.88, 6.38, 17.42], [-7.84, 5.07, 18.38], [-7.83, 7.67, 18.41], [-5.85, 8.89, 19.54], [-3.91, 6.38, 7.29], [-1.96, 5.13, 8.45], [-1.96, 7.62, 8.45], [-3.92, 3.83, 9.38], [-1.96, 6.38, 10.65], [-0.0, 5.09, 11.72], [-3.91, 2.56, 11.73], [-5.87, 3.83, 12.85], [-3.91, 6.38, 13.98], [-1.96, 5.11, 15.1], [-1.95, 7.65, 15.1], [-3.91, 3.83, 16.17], [-1.94, 6.38, 17.42], [-3.91, 5.09, 18.36], [-3.9, 7.67, 18.36], [-5.88, 3.86, 19.51], [0.0, 1.27, 7.29], [-9.79, 5.13, 8.45], [-9.79, 7.62, 8.45], [-7.83, 8.93, 9.38], [-9.79, 6.38, 10.65], [-7.83, 5.09, 11.72], [-7.83, 7.66, 11.73], [1.96, 3.83, 12.85], [0.0, 1.28, 13.98], [-9.79, 5.11, 15.09], [-9.79, 7.65, 15.1], [-7.83, 8.92, 16.18], [-9.79, 6.34, 17.42], [-7.82, 10.17, 18.4], [0.0, 2.58, 18.38], [1.96, 3.82, 19.43], [0.0, 6.38, 7.29], [1.96, 5.13, 8.45], [-1.96, 2.52, 8.45], [-0.0, 3.83, 9.38], [-1.96, 1.28, 10.65], [-7.83, 10.2, 11.72], [0.0, 2.56, 11.73], [-1.96, 3.83, 12.85], [0.0, 6.38, 13.98], [1.96, 5.11, 15.1], [-1.96, 2.55, 15.1], [0.0, 3.84, 16.17], [-1.95, 1.3, 17.42], [0.01, 5.09, 18.41], [-3.92, 2.59, 18.39], [-1.96, 3.84, 19.5], [-0.23, 0.71, 35.91], [-7.34, 8.95, 34.54], [-9.98, 5.52, 33.19], [-0.38, 0.61, 30.4], [-7.48, 8.85, 29.04], [-10.12, 5.43, 27.67], [-0.5, 0.48, 24.86], [-7.58, 8.73, 23.48], [-10.24, 5.34, 22.12], [-3.03, 2.9, 35.91], [1.6, 6.03, 34.54], [-1.03, 2.61, 33.19], [-3.17, 2.8, 30.4], [1.46, 5.94, 29.04], [-1.17, 2.52, 27.67], [-3.31, 2.71, 24.91], [1.31, 5.85, 23.55], [-1.32, 2.41, 22.19], [0.33, 4.36, 35.91], [1.05, 2.39, 34.54], [2.32, 4.06, 33.19], [0.18, 4.26, 30.4], [0.91, 2.29, 29.04], [2.19, 3.97, 27.67], [0.06, 4.16, 24.93], [0.77, 2.18, 23.54], [2.03, 3.87, 22.24], [-5.83, 5.09, 35.91], [-5.11, 3.12, 34.54], [-3.83, 4.79, 33.19], [-5.97, 4.99, 30.4], [-5.25, 3.02, 29.04], [-3.96, 4.7, 27.67], [-6.12, 4.88, 24.87], [-5.38, 2.91, 23.54], [-4.09, 4.57, 22.18], [-2.47, 6.54, 35.91], [-1.75, 4.58, 34.54], [-0.48, 6.25, 33.19], [-2.61, 6.44, 30.4], [-1.89, 4.48, 29.04], [-0.61, 6.16, 27.67], [-2.76, 6.34, 24.89], [-2.02, 4.38, 23.56], [-0.76, 6.05, 22.15], [-8.62, 7.27, 35.91], [-7.9, 5.31, 34.54], [-6.63, 6.98, 33.19], [-8.76, 7.17, 30.4], [-8.04, 5.21, 29.04], [-6.76, 6.89, 27.67], [-8.86, 7.06, 24.84], [-8.16, 5.1, 23.47], [-6.87, 6.77, 22.08], [-5.27, 8.73, 35.91], [-4.55, 6.76, 34.54], [-7.19, 3.34, 33.19], [-5.41, 8.63, 30.4], [-4.69, 6.67, 29.04], [-7.32, 3.24, 27.67], [-5.52, 8.53, 24.84], [-4.82, 6.55, 23.5], [-3.52, 8.2, 22.14]], "relaxed_positions_A": [[-7.83, 6.38, 7.29], [-5.87, 5.13, 8.45], [-5.87, 7.62, 8.45], [-7.83, 3.83, 9.38], [-5.87, 6.38, 10.65], [-3.92, 5.09, 11.72], [-3.91, 7.66, 11.73], [-5.87, 8.93, 12.85], [-7.83, 6.38, 13.98], [-5.87, 5.11, 15.09], [-5.87, 7.65, 15.09], [-7.83, 3.83, 16.17], [-5.88, 6.38, 17.44], [-7.83, 5.07, 18.38], [-7.82, 7.67, 18.39], [-5.85, 8.89, 19.53], [-3.91, 6.38, 7.29], [-1.96, 5.13, 8.45], [-1.96, 7.62, 8.45], [-3.92, 3.83, 9.38], [-1.96, 6.38, 10.65], [-0.0, 5.09, 11.72], [-3.91, 2.56, 11.73], [-5.87, 3.83, 12.85], [-3.91, 6.38, 13.98], [-1.95, 5.11, 15.09], [-1.96, 7.65, 15.09], [-3.91, 3.82, 16.17], [-1.94, 6.38, 17.44], [-3.91, 5.09, 18.35], [-3.9, 7.67, 18.35], [-5.87, 3.85, 19.51], [0.0, 1.27, 7.29], [-9.79, 5.13, 8.45], [-9.79, 7.62, 8.45], [-7.83, 8.93, 9.38], [-9.79, 6.38, 10.65], [-7.83, 5.09, 11.72], [-7.83, 7.66, 11.73], [1.96, 3.83, 12.85], [0.0, 1.28, 13.98], [-9.79, 5.11, 15.1], [-9.79, 7.64, 15.09], [-7.83, 8.93, 16.18], [-9.79, 6.36, 17.44], [-7.82, 10.17, 18.38], [0.0, 2.58, 18.37], [1.96, 3.83, 19.46], [0.0, 6.38, 7.29], [1.96, 5.13, 8.45], [-1.96, 2.52, 8.45], [-0.0, 3.83, 9.38], [-1.96, 1.28, 10.65], [-7.83, 10.2, 11.72], [0.0, 2.56, 11.73], [-1.96, 3.83, 12.85], [0.0, 6.38, 13.98], [1.96, 5.11, 15.08], [-1.96, 2.54, 15.1], [0.0, 3.83, 16.17], [-1.95, 1.29, 17.45], [0.01, 5.08, 18.38], [-3.91, 2.6, 18.38], [-1.96, 3.85, 19.51], [-0.24, 0.71, 36.13], [-7.35, 8.94, 34.76], [-9.99, 5.52, 33.41], [-0.39, 0.61, 30.62], [-7.49, 8.85, 29.26], [-10.13, 5.42, 27.89], [-0.51, 0.47, 25.04], [-7.6, 8.73, 23.64], [-10.28, 5.35, 22.28], [-3.04, 2.89, 36.13], [1.59, 6.03, 34.76], [-1.05, 2.6, 33.41], [-3.18, 2.79, 30.62], [1.45, 5.93, 29.26], [-1.18, 2.51, 27.89], [-3.32, 2.71, 25.04], [1.31, 5.83, 23.71], [-1.31, 2.39, 22.34], [0.31, 4.35, 36.13], [1.03, 2.38, 34.76], [2.31, 4.06, 33.41], [0.17, 4.25, 30.62], [0.89, 2.29, 29.26], [2.18, 3.97, 27.89], [0.03, 4.16, 25.08], [0.76, 2.17, 23.73], [2.01, 3.85, 22.38], [-5.84, 5.08, 36.13], [-5.12, 3.11, 34.76], [-3.84, 4.79, 33.41], [-5.98, 4.98, 30.62], [-5.26, 3.02, 29.26], [-3.98, 4.69, 27.89], [-6.12, 4.88, 24.98], [-5.39, 2.91, 23.66], [-4.09, 4.57, 22.3], [-2.48, 6.54, 36.13], [-1.76, 4.57, 34.76], [-0.49, 6.24, 33.41], [-2.62, 6.44, 30.62], [-1.9, 4.47, 29.26], [-0.62, 6.15, 27.89], [-2.77, 6.34, 25.0], [-2.03, 4.37, 23.69], [-0.75, 6.04, 22.31], [-8.63, 7.26, 36.13], [-7.91, 5.3, 34.76], [-6.64, 6.97, 33.41], [-8.78, 7.17, 30.62], [-8.05, 5.2, 29.26], [-6.77, 6.88, 27.89], [-8.86, 7.05, 25.0], [-8.18, 5.1, 23.61], [-6.89, 6.78, 22.23], [-5.28, 8.72, 36.13], [-4.56, 6.76, 34.76], [-7.2, 3.33, 33.41], [-5.42, 8.62, 30.62], [-4.7, 6.66, 29.26], [-7.33, 3.24, 27.89], [-5.53, 8.52, 24.97], [-4.83, 6.55, 23.63], [-3.53, 8.22, 22.26]], "largest_force_eV_per_A": 0.045}, "notes_on_the_results": {"warnings": ["PtSe₂ has few states at its Fermi level, which its faces, strain or doping can therefore move, and it's calculated without spin–orbit coupling. On this k-mesh its slab shows a gap of 0.48 eV, within which that level is unsure, and the standard errors allow half of it.", "The calculated cell of PtSe₂ differs in shape from its measured one by over 5%, so the fit and the strains may not be the real crystal's."]}, "run_times": ["structure search with the learned potential PET-MAD and D3 (127 atoms): 169 s on 16 vCPUs (AMD EPYC).", "r²SCAN+rVV10 relaxation of a slab in our DFT code, 3 runs (63 to 127 atoms): 56 to 743 s each on 16 vCPUs (AMD EPYC, Intel Xeon).", "r²SCAN+rVV10 single point of a slab in our DFT code (127 atoms): 662 s on 60 vCPUs (Intel Xeon).", "r²SCAN+rVV10 single point of a slab in our DFT code, 2 runs (63 to 64 atoms): 235 to 493 s each on 16 vCPUs (Intel Xeon)."]}